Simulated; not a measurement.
{"formula": "Zn2Sn3O8", "space_group": "C2/m", "property": "lattice thermal conductivity", "of": {"temperature_K": 300}, "method": {"name": "harmonic phonons by finite displacements in r²SCAN", "program": "Our DFT code for the forces and phonopy 4.13 for the interpolation, with our own scripts for the force constants and sums", "known_error": "In our tests of r²SCAN, 11 of 136 crystals with a measured structure had an imaginary mode, and in 7 crystals whose lowest mode was at 20i to 73i cm⁻¹, VASP's lay within 9 cm⁻¹ of it."}, "notes": ["Wavevectors q are in the reciprocal axes of the conventional cell.", "The values leave out spin–orbit coupling.", "The remaining notes are on the crystal's structure and ground state.", "The gap of an oxide of Zn, Cd, In or tetravalent Sn in r²SCAN is often half the real one."], "values": {"conductivity_W_per_m_K": null}, "structure": {"cell": {"a": 9.862, "b": 6.132, "c": 5.394, "beta": 99.88}, "sites": [["Zn", "4i", 0.3022, 0, 0.9284], ["Sn", "2a", 0, 0, 0], ["Sn", "4h", 0, 0.2563, 0.5], ["O", "4i", 0.1047, 0, 0.3614], ["O", "4i", 0.393, 0, 0.6316], ["O", "8j", 0.124, 0.2289, 0.8607]], "relaxed_in": "r²SCAN", "starting_structure": "a calculated one from the Alexandria database"}, "ground_state": {"method": "r²SCAN", "program": "our DFT code", "energy_above_hull_meV_per_atom": 107, "magnetic_order": "none"}, "notes_on_the_results": {"notes": ["No conductivity was calculated, since the Boltzmann equation needs every phonon to be real.", "There are imaginary modes at 1 of the 6 wavevectors that were calculated. The lowest calculated mode is 44i cm⁻¹ at the zone-boundary point q = (1, 0, 0). It has 67% of its kinetic energy on Sn and 26% on O, and moves the atoms mostly along b. So the crystal would distort at 0 K, unless zero-point motion prevents it. Heat can make such a structure stable, which harmonic phonons can't show.", "The remaining notes are on the crystal's structure and ground state.", "Another structure of this formula, one from the Materials Project in space group P6_3mc, lies 23 meV per atom below the crystal."]}, "run_times": {"this_property": ["Our DFT code, r²SCAN single point (13 atoms, 192 k-points): 19 s on 4 vCPUs (AMD EPYC).", "Our DFT code, r²SCAN single point, 105 runs: from 7 s (13 atoms, 192 k-points) to 30 s (26 atoms, 96 k-points) on 16 vCPUs (AMD EPYC), summing to 32 min.", "Our DFT code, r²SCAN DFPT permittivity and Born charges with their ground state (13 atoms, 105 k-points, further k-points of its own for the field's response): 50 s on 16 vCPUs (AMD EPYC).", "phonopy, phonon spectrum and thermal properties from given force constants (13 atoms): 3 s on 4 vCPUs (AMD EPYC).", "phonopy, phonon density of states from given force constants (13 atoms): 3 s on 4 vCPUs (AMD EPYC).", "Together these used 8.8 vCPU-hours."]}}